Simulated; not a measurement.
{"formula": "Ti3SnB", "space_group": "P6_3/mmc", "property": "orbital make-up of the electronic states", "method": {"name": "r²SCAN, with Löwdin's projections of the states", "program": "our DFT code", "known_error": "In our tests on 61 crystals, our DFT code and VASP agreed within 0.05 eV on a centre and 1 point on a share nine times in ten, but another choice of orbitals often changes a share by 10 to 60% of itself, and typically moves a centre by 0.1 eV, or by 0.3 for an early metal's d and 0.7 for a metal's p."}, "notes": ["Our DFT code projects the states on free atoms' orbitals, made orthogonal by Löwdin's method, and our own script averages over energy, so counts and shares are approximate.", "A shell's centre is the mean energy of the middle 80% of its filled states, over all its element's atoms, and its marks are the means around their 10% and 90% points. Its count includes its share of the bonds, so a formally empty shell has one too.", "Energies are from the Fermi level, and states are counted down to −17 eV. A shell may have gaps between its marks, so its centre is a mean and needn't be a level. Weight in a distant band can pull a mark far out, and the centre too.", "Densities of states are of both spins, and are converged to about 5%, except beside narrow peaks and in dips. Those at the Fermi level are averaged over about 0.1 eV, so beside a steep edge they take in its tail.", "The rest of the states lies in shells that aren't named, such as most elements' outer s, or in no orbital, as between the atoms. Most metals' empty p shells aren't projected on, so their neighbours' counts and shares take in part of that weight.", "These states are calculated without spin–orbit coupling, which would split Sn 5p."], "values": {"filled_shells": {"Ti 3d": {"electrons_per_atom": 2.9, "centre_eV": -1.84, "lower_mark_eV": -5.0, "upper_mark_eV": -0.4}, "Sn 5s": {"electrons_per_atom": 1.4, "centre_eV": -8.2, "lower_mark_eV": -9.3, "upper_mark_eV": -6.3}, "Sn 5p": {"electrons_per_atom": 3.2, "centre_eV": -3.04, "lower_mark_eV": -4.8, "upper_mark_eV": -1.9}, "B 2p": {"electrons_per_atom": 2.5, "centre_eV": -2.9, "lower_mark_eV": -5.8, "upper_mark_eV": -1.6}}, "states_at_the_fermi_level_per_eV_per_atom": 0.43, "mean_states_per_eV_per_atom_in_ranges_from_the_fermi_level": {"−1.5 to 0 eV": 0.55, "−0.3 to 0 eV": 0.53, "0 to 0.3 eV": 0.54, "0 to 1.5 eV": 0.89}, "shares_at_the_fermi_level_percent": {"Ti 3d": 88, "Sn 5p": 4, "B 2p": 2, "the rest": 5}, "states_at_the_fermi_level_per_eV_per_atom_of_its_element": {"Ti 3d": 0.64, "Sn 5s": 0.007, "Sn 5p": 0.086, "B 2p": 0.053}}, "structure": {"cell": {"a": 6.036, "c": 4.931}, "sites": [["Ti", "6h", 0.8294, 0.6588, 0.25], ["Sn", "2c", "1/3", "2/3", 0.25], ["B", "2a", 0, 0, 0]], "relaxed_in": "r²SCAN", "starting_structure": "a calculated one from the Alexandria database"}, "ground_state": {"method": "r²SCAN", "program": "our DFT code", "energy_above_hull_meV_per_atom": 39, "magnetic_order": "none"}, "notes_on_the_results": {"notes": ["Within 1.5 eV of the Fermi level the density of states, per eV and atom and averaged over about 0.1 eV, is highest (1.21) at +1.30 eV. Within 1.5 eV of the Fermi level it is lowest (0.15) at −1.20 eV."]}, "run_times": {"this_property": ["Our DFT code, r²SCAN single point with density of states (10 atoms, 7×7×7 k-mesh, 13×13×13 k-mesh for the density of states): 13 s on 16 vCPUs (AMD EPYC)."]}}